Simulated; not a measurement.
{"title": "Selective deposition: MoCl₅ [molybdenum pentachloride] on a layer of the inhibitor IiPr [1,3-diisopropylimidazol-2-ylidene] on bare W(110)", "layer": {"each_molecule_binds_by": "IiPr → C₉H₁₅N₂* + ½ H₂", "molecules_in_the_full_cell": 2, "molecules_per_nm2": 1.3, "note": "The layer is taken as given here, whether or not it would form and last at a process's temperature."}, "notation": "A star marks what is bound to the surface, and an inhibitor's group is written as its formula in square brackets.", "series": [{"series": "Selective deposition: MoCl₅ [molybdenum pentachloride] on a layer of IiPr [1,3-diisopropylimidazol-2-ylidene] on each surface", "what_changes": "the surface"}, {"series": "Selective deposition: each precursor on a layer of IiPr [1,3-diisopropylimidazol-2-ylidene] on bare W(110)", "what_changes": "the precursor"}, {"series": "Selective deposition: MoCl₅ [molybdenum pentachloride] on a layer of each inhibitor on bare W(110)", "what_changes": "the inhibitor"}], "method": {"slab": "The slab was cut from the bulk crystal, with 4 atomic layers. The lowest 2 are held at the bulk's places. Its pattern was then repeated in a wider cell. Learned potentials proposed the layer's packing. For this record DFT relaxed all but the 42 held atoms of the slab's 136 (W₈₄C₁₈H₃₀N₄), in a periodic cell of 12.94 by 12.94 Å at 118° (1.48 nm²) that is 25 Å high. Those atoms and that height are the full layer's.", "dft": "Plane-wave PAW DFT, with a cutoff of 510 eV (around which the plane waves fade out), a 2×2 mesh of k-points shifted from Γ by 0.5 and 0.5 of a step, Gaussian smearing of 0.2 eV and a dipole correction. Each gas is one molecule in a box, at the same cutoff. Structures were converged on r²SCAN+rVV10's own forces, to 0.05 eV/Å, or at worst 0.1, unless a doubt says otherwise, by our optimiser, in which a learned potential only chooses the next point. Each energy is then a single point with a search for lower electronic states, magnetic ones included. The values in optB88-vdW and rev-vdW-DF2 are such single points on r²SCAN+rVV10's structures, and not those methods' own minima or saddles.", "search": "The structures were proposed by the potential PET-MAD (PET-MAD-S 1.6, learned from r²SCAN without spin), with D3(BJ) added. For binding, the whole precursor was dropped on the layer from up to 32 starts, and the lowest were briefly annealed with the layer. A reaction's own start counts as bound too, unless the potential's way in to it has a hump that would hinder it. A lower start behind such a hump is noted, or listed as a reaction if it binds by over 1.8 eV. Each search's energies count from the lowest, in DFT, of a few forms of the layer alone, among them any lower one that it had itself made. These reactions were searched, unless a note says otherwise: the sort that is fastest on the clean face and up to two others, at the roomiest places that the layer leaves, and the likeliest of a few sorts of attack on the inhibitor. For each, the precursor was lowered into the layer from up to 32 starts, held with its bonds half made, and annealed. The lowest structures were climbed to saddles, or scanned along those bonds. Where the top was low, the precursor was also drawn back out by stages, to look for a higher point on its way in. DFT then converged the best path's top and its products, but didn't follow the path between them. A saddle has a negative curvature in DFT along the reacting bonds, and may have soft unstable motions besides. Where none was reached, the top is a structure that springs held, without the springs' energy, which can lie above or below the true saddle. Where the way in has a top too, the values are for the one whose free energy at 500 K is estimated to be higher, and each rate takes whichever is higher by its own method and temperature. A second learned potential also annealed some of the best structures, and its structure is used where DFT found that clearly lower. A lower pose or path, or another reaction altogether, may exist.", "states": "All of these are r²SCAN+rVV10's, unless a key names another method. An atom's number is its place in the cell, and a bonded neighbour is any atom within about 1.3 times the sum of the covalent radii, which at a saddle can be a mere contact. Energies count from the surface before the step, with any arriving gas far away. Atoms' moments are Hirshfeld's. The dipole is the whole cell's, and is positive where its positive end is on top. The room above a site is the mean distance to the inhibitors' nearest heavy atom from points 1.5, 3 and 4.5 Å above it, each counted up to 6 Å. Positions are those of the precursor and the atoms that hold it, with the vacuum along +z.", "rates": "Rates are by transition-state theory, from each named method's energies on r²SCAN+rVV10's structures, with a value for each temperature. The spread is the range of the methods' logarithms. rev-vdW-DF2 and optB88-vdW are close kin, so their agreement shows little. Gases are ideal, with their translation, rigid rotation, symmetry number and spin. Vibrations from the clean face are r²SCAN+rVV10's harmonic ones for the same sort of state without the inhibitor, so they leave out any entropy that crowding takes. Estimated vibrations come from a rule of ours, which turns a gas's rigid motions into soft vibrations and is fitted to calculated ones, so their prefactors are only typical ones. On 919 calculated states, most of them outside that fit, it misses the free energy's thermal part by 12% on average (about 13-fold in a rate at 280 °C), and by far more with bulky ligands, so it's shifted to match a like calculated state where there is one. Every site is taken to cover 0.2 nm², to match the calculated one, to ignore its neighbours and to trap each molecule that strikes it while it's empty. Desorption follows from that by detailed balance. “At once” marks a constant over kT/h, about 10¹³ s⁻¹, where this theory fails and no spread is given. A reaction's rate is how fast an unreacted site is converted for good, if that were its only reaction. A product can fall back until its by-product leaves, or until a further step uses it up, which is assumed to take a second. Only the time that a site spends unreacted is counted, so a rate can exceed that step's. The rate includes the wait for a molecule, so it can't exceed the collisions, and methods that all reach that limit may still differ on the barrier. Tunnelling, other conformers and a weakly bound molecule's free gliding are left out, so the spread isn't the whole error. These are single steps on an ideal face, and not rates of growth."}, "known_errors": ["This method's transition states missed our check against measurements: r²SCAN+rVV10 put 18 of 19, mostly of small molecules on silicon and metals, lower against the gas than experiments do, and was off by 0.38 eV on average (76% of their mean size, or 3.7 decades in a rate at 250 °C), and rev-vdW-DF2 by 0.30 eV (59%). A second check judged r²SCAN+rVV10's mean errors by pass marks that we fixed beforehand. Its measurements are mostly of small molecules, and its desorptions mostly of weakly bound ones, near 200 K. The 55 free-energy barriers to desorption from metals were 22% off, mostly too high, which passes, but is no better than guessing one value for all (rev-vdW-DF2 was 30% off, mostly too low, and misses). Without Au and Ag r²SCAN+rVV10's error is 32%, which would miss. The 31 on bare oxides and graphite were 18% off, which passes (rev-vdW-DF2 was 29% off, and misses). The 20 prefactors of desorption were 1.5 decades off, mostly too high, which only just passes, but is no better than guessing one value for all. The 16 free-energy barriers to a first reaction on metals were 26% off, mostly too low, which misses (rev-vdW-DF2 was 26% off, mostly too low, and misses). The 14 free-energy barriers to a layer's decomposition on metals were 51% off, mostly too high, which misses, and is no better than guessing one value for all (rev-vdW-DF2 was 50% off, and misses). The worst was four times too high, in a perfect layer that left its fragments no free site, and 3 more layers gave no value. The 10 chances that a precursor reacts at a collision were 4.2 decades off, too high in 8, which misses, and is no better than guessing one value for all (rev-vdW-DF2 was 4.0 decades off, too high in 8, and misses). About half of those references are our estimates from the dose that saturates a face, whereas the calculation is for its best site. The 12 chances that H₂ or CH₄ reacts at a collision with a metal were 1.6 decades off, too high in 12, which passes (rev-vdW-DF2 was 1.0 decades off, too high in 10, and passes). The 43 full layers' densities were 27% off, which misses. On metals the outcome was right for 42 of 43 molecules that react on heating, and 18 of 27 that leave whole, which misses. Another 5 of its slowest cases hadn't ended. No rate was checked for a precursor of Mo, Ru or Hf, on a native oxide, or for any precursor on a layer.", "The layer is one packing in a small periodic cell, on an ideal slab, and a missing molecule repeats in every cell. A real layer has a range of gaps, and boundaries and dirt, and can spread aside to make room. A co-reactant can also change it, as by hydrolysing a silane's remaining ligands. So these numbers don't say whether a real film grows. No barrier in a layer has been checked against a measurement.", "Forty cases on layers were searched again, from another seed and with twice the effort. In r²SCAN+rVV10, 76 bound states moved by 0.06 eV on average (5% of the binding), and three were lower by 0.2 to 0.9 eV. 126 reactions' tops moved by 0.15 eV (13% of their mean distance from the gas's level): 12 were lower by 0.2 to 1.3 eV, and 14 higher by 0.2 to 1.0. So the fastest rate at 250 °C moved over a hundredfold on 17 of 75 faces. Both searches share their potentials and their rules for sites, and can miss the same path.", "Outside the rates, energies are electronic ones, extrapolated to no smearing, with no zero-point, thermal or entropy terms and no spin–orbit coupling. They hold for this slab and coverage, and the slab's size wasn't varied for this case.", "These are calculated steps on ideal slabs, and no forecast of whether or where a film grows, even where the methods agree. A rule that we built on such steps called 22 of 50 published cases of selective deposition rightly (44%), where always saying “no selectivity” gets 25."], "on_the_full_layer": {"the_layer_alone": {"room_above_the_roomiest_site_Å": 3.6, "work_function_eV": 2.93, "dipole_e_Å": 1.73}, "binding": {"doubts": ["Some of these results are doubtful; see the notes after them."], "value": {"quantity": "adsorption energy of the whole precursor, which is negative where it binds", "eV": {"r²SCAN+rVV10": -6.12, "optB88-vdW": -5.67, "rev-vdW-DF2": -5.68}, "agreement": "The slab's 3 methods with dispersion agree on the sign, and span 0.45 eV, or 7% of r²SCAN+rVV10's value."}, "held_by": "bonding of its Mo to the face's W and bonding of its Cl to the face's W", "shortest_distances_Å": {"its Cl to the face's W": 2.44, "its Mo to the face's W": 2.64}, "height_of_its_Mo_above_the_undisturbed_layer's_highest_heavy_atom_Å": -2.5, "bader_charge_of_the_bound_molecule_e": -2.12, "notes_on_the_results": {"doubts": ["The search moved inhibitors by up to 1.7 Å across the face, and the energies include that. No barrier to those moves was calculated, so the layer may block more than this shows."]}}, "reactions": [{"sort": "scission of its Mo–Cl bond", "equation": "MoCl₅ → MoCl₄* + Cl*, where the product has changes beyond this equation (1 more Cl parted from the Mo)", "outcome": "DFT converged a saddle.", "doubts": ["Some of these results are doubtful; see the notes after them."], "values": [{"quantity": "energy of the saddle, from the layer and the gas apart", "eV": {"r²SCAN+rVV10": -6.02, "optB88-vdW": -5.57, "rev-vdW-DF2": -5.57}, "agreement": "The slab's 3 methods with dispersion agree on the sign, and span 0.45 eV, or 7% of r²SCAN+rVV10's value."}, {"quantity": "barrier, from the bound precursor to the saddle", "eV": {"r²SCAN+rVV10": 0.1, "optB88-vdW": 0.11, "rev-vdW-DF2": 0.11}, "agreement": "The slab's 3 methods with dispersion span 0.01 eV, or 10% of r²SCAN+rVV10's value."}, {"quantity": "that top less the same reaction's on the clean face, each from its own reactants apart, in its own cell and at its own best site, which needn't be the same one", "eV": {"r²SCAN+rVV10": 0.74, "optB88-vdW": 0.43, "rev-vdW-DF2": 0.57}, "agreement": "The slab's 3 methods with dispersion agree on the sign, and span 0.31 eV, or 42% of r²SCAN+rVV10's value."}, {"quantity": "reaction energy with all the products on the surface, from the layer and the gas apart", "eV": {"r²SCAN+rVV10": -6.72, "optB88-vdW": -6.02, "rev-vdW-DF2": -6.15}, "agreement": "The slab's 3 methods with dispersion agree on the sign, and span 0.70 eV, or 10% of r²SCAN+rVV10's value."}], "states": [{"state": "the reaction's top", "energy_eV": -6.02, "lengths_Å": {"Mo137–Cl139": 2.74, "Mo137–W81": 2.93, "Cl139–W81": 2.53}, "height_of_its_Mo_above_the_undisturbed_layer's_highest_heavy_atom_Å": -2.6, "bonded_neighbours_Å": {"W81": "Cl139 2.53, 10 W at 2.66 to 3.16, Mo137 2.93", "Mo137": "Cl141 2.42, Cl140 2.48, Cl138 2.52, Cl142 2.57, Cl139 2.74, W82 2.59, W64 2.71, W81 2.93, W65 3.08", "Cl139": "W81 2.53, W76 2.96, Mo137 2.74"}, "bader_charges_e": {"W81": 0.25, "Mo137": 0.94, "Cl139": -0.63}, "work_function_eV": 3.88, "dipole_e_Å": 0.95}, {"state": "the products on the surface", "energy_eV": -6.72, "lengths_Å": {"Mo137–Cl139": 3.55, "Mo137–W81": 2.77, "Cl139–W81": 2.67}, "height_of_its_Mo_above_the_undisturbed_layer's_highest_heavy_atom_Å": -2.7, "bonded_neighbours_Å": {"W81": "Cl142 2.62, Cl139 2.67, 10 W at 2.67 to 3.31, Mo137 2.77", "Mo137": "Cl141 2.41, Cl138 2.50, Cl142 2.53, W64 2.54, W82 2.56, W81 2.77, W65 2.94", "Cl139": "W76 2.50, W77 2.61, W81 2.67"}, "bader_charges_e": {"W81": 0.28, "Mo137": 0.7, "Cl139": -0.66}, "work_function_eV": 3.58, "dipole_e_Å": 1.2}], "positions_Å": {"the reaction's top": "W64 2.36 3.79 12.68; W65 2.17 6.48 12.72; W66 -0.54 8.21 12.68; W76 -2.71 1.65 12.57; W81 -0.23 2.81 12.65; W82 -0.45 5.52 12.64; W84 2.41 1.07 12.65; Mo137 0.78 4.61 14.73; Cl138 -0.55 6.74 14.84; Cl139 -1.42 2.98 14.88; Cl140 2.44 6.40 15.17; Cl141 0.54 4.48 17.14; Cl142 1.99 2.35 14.90"}, "notes_on_the_results": {"doubts": ["Its saddle wasn't followed down to the reactants and the products.", "The search moved inhibitors by up to 1.6 Å across the face, and the energies include that. No barrier to those moves was calculated, so the layer may block more than this shows.", "Bonds that the equation doesn't show have changed in the products on the surface (Mo137–Cl140 parted), and its energy includes that."]}}], "not_searched": ["No further reaction was searched, since in the learned potential the precursor reacts freely with the face itself."], "note_on_the_rates": "The bound precursor hardly leaves at these temperatures, so its metal is taken up however slowly it then reacts.", "rates": {"celsius": [250, 400, 550], "gas_pressure_Pa": 10, "log10_collisions_with_a_site_per_second": [4.1, 4.1, 4.0], "the_whole_molecule": {"vibrations": "estimated", "entropy_of_adsorption_J_per_mol_K_at_400_C_and_1_bar": -207, "desorption": {"log10_prefactor_per_second_at_400_C": 18.7, "arrhenius_activation_energy_eV_at_400_C": {"r²SCAN+rVV10": 6.04, "rev-vdW-DF2": 5.6, "optB88-vdW": 5.59}, "log10_rate_constant_per_second": {"r²SCAN+rVV10": [-39.5, -26.6, -18.3], "rev-vdW-DF2": [-35.3, -23.2, -15.6], "optB88-vdW": [-35.2, -23.2, -15.6], "spread": [4.3, 3.4, 2.7]}}, "log10_share_of_sites_taken_if_it_did_not_react": {"r²SCAN+rVV10": [0.0, 0.0, 0.0], "rev-vdW-DF2": [0.0, 0.0, 0.0], "optB88-vdW": [0.0, 0.0, 0.0], "spread": [0.0, 0.0, 0.0]}}, "reactions": [{"equation": "MoCl₅ → MoCl₄* + Cl*, where the product has changes beyond this equation (1 more Cl parted from the Mo)", "vibrations": "from the clean face and estimated", "over_its_transition_state_from_the_bound_molecule": {"log10_prefactor_per_second_at_400_C": 13.2, "arrhenius_activation_energy_eV_at_400_C": {"r²SCAN+rVV10": 0.16, "rev-vdW-DF2": 0.17, "optB88-vdW": 0.16}, "log10_rate_constant_per_second": {"r²SCAN+rVV10": [11.7, 12.0, 12.2], "rev-vdW-DF2": [11.6, 12.0, 12.2], "optB88-vdW": [11.6, 12.0, 12.2], "spread": [0.1, 0.0, 0.0]}}, "log10_reverse_rate_constant_per_second": {"r²SCAN+rVV10": [5.5, 7.0, 8.0], "rev-vdW-DF2": [6.6, 7.9, 8.7], "optB88-vdW": [7.9, 8.9, 9.5], "spread": [2.4, 1.9, 1.5]}, "log10_chance_that_a_colliding_molecule_reacts_before_it_leaves": {"r²SCAN+rVV10": [0.0, 0.0, 0.0], "rev-vdW-DF2": [0.0, 0.0, 0.0], "optB88-vdW": [0.0, 0.0, 0.0], "spread": [0.0, 0.0, 0.0]}, "log10_rate_per_site_per_second": {"r²SCAN+rVV10": [4.1, 4.0, 3.8], "rev-vdW-DF2": [4.1, 3.8, 3.4], "optB88-vdW": [3.6, 3.1, 2.7], "spread": [0.5, 0.9, 1.1]}}]}}, "on_the_layer_with_one_molecule_missing": {"the_layer_alone": {"room_above_the_roomiest_site_Å": 5.2, "work_function_eV": 3.7, "dipole_e_Å": 1.09}, "binding": {"notes_on_the_results": {"doubts": ["No sound bound state of the whole precursor was found, but a pose reacted as DFT relaxed it."]}}, "reactions": [{"sort": "scission of its Mo–Cl bond", "equation": "MoCl₅ → MoCl₄* + Cl*"}, {"sort": "the reaction of a pose as DFT relaxed it", "equation": "MoCl₅ → its products* (Mo–Cl parted)", "outcome": "A pose that the learned potential had reached from the gas, with springs keeping the precursor whole, reacted as DFT relaxed it. No barrier before that pose was searched for.", "values": [{"quantity": "reaction energy with all the products on the surface, from the layer and the gas apart", "eV": {"r²SCAN+rVV10": -6.99, "optB88-vdW": -6.32, "rev-vdW-DF2": -6.44}, "agreement": "The slab's 3 methods with dispersion agree on the sign, and span 0.67 eV, or 10% of r²SCAN+rVV10's value."}], "states": [{"state": "the products on the surface", "energy_eV": -6.99, "height_of_its_Mo_above_the_undisturbed_layer's_highest_heavy_atom_Å": -1.6, "bonded_neighbours_Å": {"Mo111": "Cl112 2.37, Cl114 2.48, Cl116 2.54, Cl115 2.55, W69 2.63, W64 2.74, W65 2.76, W70 3.21"}, "bader_charges_e": {"Mo111": 0.96}, "moments_muB": {"cell": 0.36, "Mo111": 0.45}, "work_function_eV": 4.27, "dipole_e_Å": 0.63}]}], "not_searched": ["No further reaction was searched, since in the learned potential the precursor reacts freely with the face itself."], "rates": {"celsius": [250, 400, 550], "gas_pressure_Pa": 10, "log10_collisions_with_a_site_per_second": [4.1, 4.1, 4.0], "reactions": [{"equation": "MoCl₅ → MoCl₄* + Cl*"}, {"equation": "MoCl₅ → its products* (Mo–Cl parted)", "note": "No barrier was found on the path to its product, so its rate is an upper limit.", "vibrations": "estimated", "log10_rate_per_site_per_second_if_it_were_the_only_reaction": {"r²SCAN+rVV10": [4.1, 4.1, 4.0], "rev-vdW-DF2": [4.1, 4.1, 4.0], "optB88-vdW": [4.1, 4.1, 4.0], "spread": [0.0, 0.0, 0.0]}}]}}, "run_times": ["annealing of the layer with the learned potential PET-MAD and D3(BJ), 2 runs (110 to 136 atoms): 249 to 579 s each on 16 vCPUs (Intel Xeon).", "search for the precursor's poses on the layer with the learned potential PET-MAD and D3(BJ), 2 runs (116 to 142 atoms): 896 to 984 s each on 16 vCPUs (AMD EPYC).", "search for the precursor's reaction in the layer with the learned potential PET-MAD and D3(BJ), 2 runs (116 to 142 atoms): 1,931 to 2,752 s each on 16 vCPUs (AMD EPYC, Intel Xeon).", "r²SCAN+rVV10 relaxation of a molecule in the DFT code, with the learned potential PET-MAD choosing the steps (6 atoms): 102 s on 8 vCPUs (AMD EPYC).", "r²SCAN+rVV10 single point of a molecule in the DFT code, with a search for lower electronic states (6 atoms): 49 s on 8 vCPUs (AMD EPYC).", "r²SCAN+rVV10 relaxation, with the learned potential PET-MAD choosing the steps, 6 runs (116 to 142 atoms): 477 to 1,715 s each on 32 vCPUs (AMD EPYC, Intel Xeon).", "anneals by molecular dynamics, and relaxations with a learned potential, and not DFT, 3 runs (116 to 142 atoms): 160 to 207 s each on one shared H100.", "r²SCAN+rVV10 single point, with a search for lower electronic states, 6 runs (116 to 142 atoms): 389 to 1,582 s each on 32 vCPUs (AMD EPYC, Intel Xeon).", "r²SCAN+rVV10 relaxation, with the learned potential PET-MAD choosing the steps, 3 runs (110 to 136 atoms): 134 to 724 s each on 16 vCPUs (Intel Xeon).", "r²SCAN+rVV10 single point, with a search for lower electronic states, 2 runs (110 to 136 atoms): 1,075 to 2,122 s each on 16 vCPUs (Intel Xeon).", "r²SCAN+rVV10 search for a saddle in the DFT code, with the learned potential PET-MAD choosing the steps, 3 runs (116 to 142 atoms): 988 to 3,251 s each on 32 vCPUs (AMD EPYC, Intel Xeon).", "rev-vdW-DF2 single point, with a search for lower electronic states, 5 runs (110 to 142 atoms): 535 to 1,811 s each on 16 vCPUs (AMD EPYC, Intel Xeon).", "optB88-vdW single point, with a search for lower electronic states, 5 runs (110 to 142 atoms): 474 to 1,492 s each on 16 vCPUs (AMD EPYC, Intel Xeon).", "rev-vdW-DF2 single point of a molecule in the DFT code, with a search for lower electronic states (6 atoms): 35 s on 8 vCPUs (AMD EPYC).", "optB88-vdW single point of a molecule in the DFT code, with a search for lower electronic states (6 atoms): 52 s on 8 vCPUs (AMD EPYC).", "rev-vdW-DF2 single point, with a search for lower electronic states, 3 runs (116 atoms): 198 to 363 s each on 32 vCPUs (AMD EPYC).", "optB88-vdW single point, with a search for lower electronic states, 3 runs (116 atoms): 187 to 893 s each on 32 vCPUs (AMD EPYC, Intel Xeon)."]}